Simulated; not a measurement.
{"formula": "Gd2Hf2O7", "space_group": "C2/m", "property": "band gap and magnetic moments under pressure", "method": {"name": "r²SCAN, from cells of slightly less and more volume with the shape and atoms relaxed, at 0 K", "program": "dft", "known_error": "In our tests of r²SCAN on nine mostly stiff crystals without moments, the gap's dE/d ln V was on average 1.0 eV from the measured one and its dE/dP 7 meV per GPa, though a soft crystal's error per GPa can be many times that, and those tests say nothing of a magnet's slopes."}, "notes": ["The slopes leave out spin–orbit coupling, which can change them.", "The remaining notes are on the crystal's structure and ground state.", "The gap in r²SCAN is typically 20 to 30% too narrow, by our tests.", "r²SCAN can choose the wrong magnetic order, or give one to a crystal that really has none."], "caution": "Some of these results are doubtful; see the notes after them.", "structure": {"cell": {"a": 6.945, "b": 9.613, "c": 5.563, "beta": 100.14}, "sites": [["Gd", "4g", 0, 0.3085, 0], ["Hf", "4i", 0.2558, 0, 0.3999], ["O", "2c", 0, 0, 0.5], ["O", "4i", 0.4417, 0, 0.7254], ["O", "8j", 0.2316, 0.1703, 0.202]], "relaxed_in": "r²SCAN", "starting_structure": "a calculated one from the Alexandria database"}, "values": {"gap_slope_with_pressure_meV_per_GPa": null, "gap_slope_with_log_volume_eV": null, "least_direct_gap_slope_with_log_volume_eV": null, "log_moment_slope_with_log_volume": 0.01, "hydrostatic_bulk_modulus_GPa": 98.8}, "ground_state": {"method": "r²SCAN", "program": "dft", "energy_above_hull_meV_per_atom": 117, "band_gap_eV": 4.6, "band_gap_with_spin_orbit_eV": 4.59, "magnetic_order": "antiferromagnetic"}, "notes_on_the_results": {"notes": ["With 2% less and more volume (steps of 0.02 in ln V), and the shape and atoms relaxed, in the same magnetic order, the pressure changes by +1.87 and −2.08 GPa, which is a bulk modulus of 98.8 GPa. Each 1% of volume changes a by −0.08%, b by 0.81% and c by 0.35%, and the angles too.", "The r²SCAN gap changes by −6 meV when squeezed and by −19 meV when stretched. Those make no single slope. The squeezed side alone gives a dE/d ln V of 0.32 eV and the stretched side −0.97, and neither counts as a result.", "The least direct gap changes by −37 meV when squeezed and by +8 meV when stretched. Those make no single slope. The squeezed side alone gives a dE/d ln V of 1.85 eV and the stretched side 0.38, and neither counts as a result.", "The integral of the spin density's size, which is 1.28 μB per atom, changes by −0.02% when squeezed and by +0.03% when stretched, so d ln m/d ln V is 0.01.", "The remaining notes are on the crystal's structure and ground state.", "The crystal lies 117 meV per atom above another structure of this formula, one from the Materials Project in space group Fd-3m."]}, "run_times": {"this_property": ["r²SCAN relaxation in a fixed cell, 9 runs (11 atoms, 240 k-points, spin-polarised): from 51 s (2 steps) to 85 s (5 steps) on 16 vCPUs (AMD EPYC), summing to 10 min.", "r²SCAN single point with band energies, 3 runs (11 atoms, 240 k-points, bands at 48 k-points, spin-polarised): 26 to 32 s each on 16 vCPUs (AMD EPYC), summing to 89 s.", "Together these used 3.1 vCPU-hours."]}}